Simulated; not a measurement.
{"formula": "Ba3Zn3(TeO6)(PO4)2", "space_group": "P321", "property": "relaxed structure and formation energy", "method": {"name": "r²SCAN", "program": "dft", "known_error": "On oxides and halides in our tests, it missed measured formation enthalpies by 0.07 eV per atom and volumes by 1% on average. Its competing phases and elements may have used any of our builds. Put on one zero, their energies agreed within 0.13 meV per atom in nine of ten, but about one magnetic run in fifty ended in another state."}, "notes": ["A learned potential took the relaxation's first steps, and DFT finished it. No distortion of lower symmetry was looked for, except any that an order of spins or orbitals brings, so the crystal may be unstable against one.", "The values with spin–orbit coupling rest on a further run, with no atom moved. All the others leave it out.", "The hull is built from a list of measured and predicted phases of these elements, in the same method. Most of those were relaxed by a learned potential and then loosely by DFT, which in a few left the potential's cell as it was.", "A label such as O1 counts that element's sites, in the structure's order.", "Our list of phases has no other structure of this formula, so none was compared.", "The gap in r²SCAN is typically 20 to 30% too narrow, by our tests."], "values": {"formation_energy_eV_per_atom": -2.428, "energy_above_hull_meV_per_atom": 0, "cohesive_energy_eV_per_atom": 5.01, "band_gap_eV": 3.74, "gap_is_direct": false, "least_direct_gap_eV": 3.84, "density_g_per_cm3": 5.14, "volume_Å3_per_atom": 14.35, "magnetic_order": "none", "formation_energy_with_spin_orbit_eV_per_atom": -2.425, "band_gap_with_spin_orbit_eV": 3.74, "least_direct_gap_with_spin_orbit_eV": 3.84, "dimensions_of_bonding": 3, "is_polar": false, "nearest_neighbours_Å": {"P–O": 1.53, "Zn–O": 1.89, "Te–O": 1.93, "Ba–O": 2.65}, "neighbours": {"Ba": "8 O at 2.65 to 2.99 Å [2 more O at 3.71 Å]", "Zn": "4 O (2 at 1.89 and 2 at 2.04 Å) [ZnO₄, with angles of 101, 103 and 140°]", "P": "4 O (1 at 1.53 and 3 at 1.55 Å)", "Te": "6 O at 1.93 Å [TeO₆ octahedron, angles 86 to 93°]", "O1": "1 P at 1.53 Å and 3 Ba at 2.82 Å", "O2": "1 Zn at 1.89 Å, 1 Te at 1.93 Å (Zn–O–Te 120°) and 1 Ba at 2.65 Å", "O3": "1 P at 1.55 Å, 1 Zn at 2.04 Å (P–O–Zn 136°) and 2 Ba at 2.76 and 2.99 Å"}, "shortest_distances_of_other_pairs_Å": {"Zn–Zn": 3.44, "Ba–Zn": 3.84}, "lowest_mixture_of_other_formulas": [{"formula": "Ba3(PO4)2", "space_group": "R-3m", "share_of_atoms": 0.565, "formation_energy_eV_per_atom": -3.151, "structure_is_from": "the Materials Project"}, {"formula": "Zn3TeO6", "space_group": "C2/c", "share_of_atoms": 0.435, "formation_energy_eV_per_atom": -1.472, "structure_is_by_analogy": true}], "energy_above_that_mixture_meV_per_atom": -7}, "measured": ["Measured at an unlisted temperature: a = 8.474 Å and c = 5.282 Å (Yu et al., Journal of the American Chemical Society, 2016; COD 4125022). The relaxed volume is 0.5% larger. In the measured cell, the relaxed fractional coordinates put every atom within 0.03 Å of its measured place.", "Measured: volume 14.28 Å³/atom (293 K, diffraction)."], "structure": {"cell": {"a": 8.486, "c": 5.294}, "sites": [["Ba", "3e", 0.438, 0, 0], ["Zn", "3f", 0.7657, 0, 0.5], ["P", "2d", "1/3", "2/3", 0.535], ["Te", "1a", 0, 0, 0], ["O", "2d", "1/3", "2/3", 0.2463], ["O", "6g", 0.0982, 0.2164, 0.207], ["O", "6g", 0.1879, 0.7069, 0.645]], "relaxed_in": "r²SCAN", "before_relaxation": {"source": "a measured one from the Crystallography Open Database", "space_group": "P321", "cell": {"a": 8.474, "c": 5.282}, "sites": [["Ba", "3e", 0.4352, 0, 0], ["Zn", "3f", 0.7642, 0, 0.5], ["P", "2d", "1/3", "2/3", 0.5344], ["Te", "1a", 0, 0, 0], ["O", "2d", "1/3", "2/3", 0.2453], ["O", "6g", 0.0961, 0.2149, 0.2064], ["O", "6g", 0.1887, 0.7068, 0.645]]}}, "notes_on_the_results": {"notes": ["Through its 8 O, Ba shares edges with 4 Ba, 2 P and 1 Te, and corners with 6 Zn and 2 P. Through its 4 O, Zn shares corners with 6 Ba, 2 P and 2 Te. Through its 4 O, P shares edges with 3 Ba, and corners with 3 Ba and 3 Zn. Through its 6 O, Te shares edges with 3 Ba, and corners with 6 Zn.", "The formation energy is relative to bcc Ba, hcp Zn, black P (measured enthalpies usually start from red P or else from white P, which lies higher), trigonal Te and O₂ molecules.", "The relaxed crystal is itself among the listed phases, one from the Materials Project, and the Materials Project or the COD lists a sample in its space group.", "No moments survive from a start with parallel spins.", "The band gap is indirect, from H to Γ. The least direct gap lies at Γ."]}, "run_times": {"relaxation_and_ground_state": ["The learned potential PET-MAD, first guess at the structure, which DFT may not use (23 atoms): 17 s on 4 vCPUs (AMD EPYC).", "r²SCAN single point, 3 runs (23 atoms): from 11 s (36 k-points) to 37 s (36 k-points, spin-polarised) on 4 vCPUs, summing to 82 s.", "r²SCAN relaxation (23 atoms, 36 k-points, 5 steps): 19 s on 4 vCPUs (AMD EPYC 9R45).", "r²SCAN single point with band energies, 2 runs (23 atoms, 36 k-points): 43 s (bands at 58 k-points) and 54 s (bands at 24 k-points) on 4 vCPUs (Intel Xeon).", "r²SCAN+SOC single point with band energies (23 atoms, 36 k-points, bands at 10 k-points): 4 s on one H100 GPU.", "Together these used 14 vCPU-minutes and 4 s of an H100."]}}